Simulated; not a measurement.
{"formula": "LaYCo2Si2", "space_group": "P4mm", "property": "Bader charges", "method": {"name": "r²SCAN, with Bader's analysis of the density", "program": "our DFT code", "known_error": "In our tests on over 100 crystals, our DFT code's and VASP's mean charges of an element differed by 0.01 e in the median, and by about 0.3 e at most, in perchlorates, where our DFT code's match a calculation with all the electrons."}, "notes": ["Sites are numbered by element in the order of the structure's list, and are given only where an element's atoms differ by 0.05 e or more.", "A Bader charge is not an oxidation state: in a salt it's usually smaller, and in an alloy it also counts how the atoms share the space.", "Our own script averages the atoms' charges, and gives any maximum of the density on a bond between two like atoms of a non-metal or metalloid to those atoms.", "Electrons between the atoms, as in an electride, count as an atom's unless the density has a maximum there.", "The remaining notes are on the crystal's structure and ground state.", "r²SCAN puts the magnetic metals Cr, Fe and Co too low in energy beside many of their compounds, so one that has been made can seem unstable, most of all where that element is among its competing phases.", "r²SCAN can give a metal moments that are too large, or that the real one lacks, and can choose the wrong order."], "caution": "The crystal's structure or ground state is in some doubt; see the notes after the results.", "structure": {"cell": {"a": 4.032, "c": 6.97}, "sites": [["La", "1a", 0, 0, 0], ["Y", "1b", 0.5, 0.5, 0.3839], ["Co", "2c", 0.5, 0, 0.674], ["Si", "1a", 0, 0, 0.5021], ["Si", "1b", 0.5, 0.5, 0.8408]], "relaxed_in": "r²SCAN", "starting_structure": "a calculated one from the Open Quantum Materials Database"}, "values": {"mean_charges_e": {"La": 1.24, "Y": 1.52, "Co": -0.59, "Si": -0.79}, "charges_of_unlike_sites_e": {"Si1": -0.87, "Si2": -0.71}, "mean_basin_volumes_Å3": {"La": 24.7, "Y": 17.8, "Co": 13.8, "Si": 21.7}}, "ground_state": {"method": "r²SCAN", "program": "our DFT code", "energy_above_hull_meV_per_atom": 13, "magnetic_order": "antiferromagnetic", "kind_of_order_is_decided_in_this_method": false}, "notes_on_the_results": {"notes": ["The remaining notes are on the crystal's structure and ground state.", "The magnetic order is undecided, since the lowest states are too close to rank with confidence.", "In its magnetic order, a distortion strains the crystal by up to 1.0%, which is averaged out in the structure that is given."]}, "run_times": {"this_property": ["Our DFT code, r²SCAN single point with Bader charges (12 atoms, 360 k-points, spin-polarised): 75 s on 16 vCPUs (AMD EPYC)."]}}